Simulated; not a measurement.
{"formula": "Pu4C2Cl5", "space_group": "Immm", "property": "band gap", "method": {"name": "HSE06, without phonons or spin–orbit coupling", "program": "dft", "known_error": "In our tests HSE06 left no gap in two magnets that are measured to have one of about 1 eV or more."}, "notes": ["The calculation keeps the crystal's symmetry, so it could miss a gap that needs orbitals or charges to order, or atoms to pair.", "The remaining notes are on the crystal's structure and ground state.", "A partly filled 5f shell has several states in r²SCAN, and a calculation can end in one that is up to 0.1 eV per atom above the lowest, with another gap and another ranking of the magnetic orders. In our tests, r²SCAN's volumes for metals with moments on plutonium ran from 6% too small to 10% too large.", "The ground state's moments on plutonium are the spins alone, without the orbital moments that spin–orbit coupling brings. The real moments on plutonium, and their order, may be quite different, and in many such metals they vanish.", "DFT can miss strong correlation in the 5f bands of plutonium, so the real states at the Fermi level may be quite different.", "Without a U, r²SCAN can turn an insulating oxide or halide with moments into a metal.", "r²SCAN can give a metal moments that are too large, or that the real one lacks, and can choose the wrong order."], "caution": "Some of these results are doubtful; see the notes after them.", "values": {"band_gap_eV": 0.0}, "structure": {"cell": {"a": 3.732, "b": 7.827, "c": 16.933}, "sites": [["Pu", "4g", 0, 0.2899, 0], ["Pu", "4i", 0, 0, 0.3231], ["C", "4i", 0, 0, 0.4584], ["Cl", "2b", 0, 0.5, 0.5], ["Cl", "8l", 0, 0.2237, 0.1665]], "relaxed_in": "r²SCAN", "starting_structure": "a calculated one from the Alexandria database"}, "ground_state": {"method": "r²SCAN", "program": "dft", "energy_above_hull_meV_per_atom": 0, "band_gap_eV": 0.0, "band_gap_with_spin_orbit_eV": 0.0, "magnetic_order": "ferrimagnetic"}, "notes_on_the_results": {"notes": ["Neither spin has a gap at the Fermi level in HSE06.", "HSE06's state is the lower of two that were found with the d or f orbitals filled differently, by 2 meV per atom.", "The remaining notes are on the crystal's structure and ground state.", "In its magnetic order, a distortion shifts atoms by up to 0.05 Å, which is averaged out in the structure that is given.", "Spin–orbit coupling takes the ground state's density of states at the Fermi level from 0.47 to 0.82 per eV per atom. So large a change may come from a sharp peak, and is then unreliable."]}, "run_times": {"this_property": ["HSE06 single point with band energies (11 atoms, 80 k-points, bands at 9 k-points, spin-polarised): 49 min on 16 vCPUs (Intel Xeon).", "HSE06 single point with band energies (11 atoms, 80 k-points, bands at 9 k-points, spin-polarised): 51 min on 32 vCPUs (Intel Xeon).", "PBEsol+U single point, 3 runs (11 atoms, 15 k-points, spin-polarised): 51 to 59 s each on 4 vCPUs (Intel Xeon), summing to 2.7 min.", "PBEsol+U search for the lowest filling of the orbitals (11 atoms, 15 k-points, spin-polarised, light settings): 8.1 min on 4 vCPUs (Intel Xeon).", "Together these used 41 vCPU-hours."]}}